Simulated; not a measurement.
{"formula": "C16H13ClO3S", "space_group": "P-1", "property": "Bader charges", "method": {"name": "r²SCAN+rVV10, with Bader's analysis of the density", "program": "our DFT code", "known_error": "In our tests on over 100 crystals, our DFT code's and VASP's mean charges of an element differed by 0.01 e in the median, and by about 0.3 e at most, in perchlorates, where our DFT code's match a calculation with all the electrons."}, "notes": ["Sites are numbered by element in the order of the structure's list, and are given only where an element's atoms differ by 0.05 e or more.", "A Bader charge is not an oxidation state: in a salt it's usually smaller, and in an alloy it also counts how the atoms share the space.", "Our own script averages the atoms' charges, and gives any maximum of the density on a bond between two like atoms of a non-metal or metalloid to those atoms.", "The remaining notes are on the crystal's structure and ground state.", "In a crystal of molecules, the gap in r²SCAN+rVV10 was typically 35 to 45% narrower than by G₀W₀ in our tests."], "values": {"mean_charges_e": {"C": 0.04, "H": 0.07, "O": -1.3, "S": 2.7, "Cl": -0.25}, "charges_of_unlike_sites_e": {"C1": 0.5, "C2": 0.0, "C3": 0.39, "C4": -0.19, "C5": 0.02, "C6": 0.0, "C7": -0.02, "C8": -0.01, "C9": 0.01, "C10": 0.02, "C11": 0.0, "C12": -0.21, "C13": 0.03, "C14": -0.02, "C15": 0.04, "C16": -0.01, "H1": 0.08, "H2": 0.07, "H3": 0.1, "H4": 0.1, "H5": 0.06, "H6": 0.1, "H7": 0.06, "H8": 0.11, "H9": 0.06, "H10": 0.02, "H11": 0.02, "H12": 0.04, "H13": 0.09, "O1": -1.15, "O2": -1.39, "O3": -1.37}, "mean_basin_volumes_Å3": {"C": 10.5, "H": 6.4, "O": 16.8, "S": 6.9, "Cl": 31.1}}, "structure": {"cell": {"a": 8.018, "b": 8.811, "c": 10.494, "alpha": 83.82, "beta": 81.89, "gamma": 71.44}, "sites": [["C", "2i", 0.0094, 0.3525, 0.3183], ["C", "2i", 0.0831, 0.6913, 0.5588], ["C", "2i", 0.0942, 0.5286, 0.1803], ["C", "2i", 0.1068, 0.2696, 0.2154], ["C", "2i", 0.1174, 0.6704, 0.1245], ["C", "2i", 0.1641, 0.3821, 0.1233], ["C", "2i", 0.2164, 0.6618, 0.0043], ["C", "2i", 0.2607, 0.3771, 0.0014], ["C", "2i", 0.2874, 0.518, 0.9419], ["C", "2i", 0.2898, 0.128, 0.6621], ["C", "2i", 0.3146, 0.0331, 0.7768], ["C", "2i", 0.3779, 0.9877, 0.2542], ["C", "2i", 0.3987, 0.8931, 0.3692], ["C", "2i", 0.3923, 0.5177, 0.8116], ["C", "2i", 0.4328, 0.1662, 0.5919], ["C", "2i", 0.4802, 0.9762, 0.8206], ["H", "2i", 0.0403, 0.8206, 0.5383], ["H", "2i", 0.058, 0.6317, 0.4808], ["H", "2i", 0.0619, 0.7821, 0.171], ["H", "2i", 0.1604, 0.1725, 0.6287], ["H", "2i", 0.2263, 0.6503, 0.5633], ["H", "2i", 0.2026, 0.006, 0.8331], ["H", "2i", 0.2374, 0.7708, 0.957], ["H", "2i", 0.2867, 0.8663, 0.4256], ["H", "2i", 0.3107, 0.2666, 0.9523], ["H", "2i", 0.354, 0.6367, 0.7616], ["H", "2i", 0.3736, 0.4318, 0.7516], ["H", "2i", 0.4659, 0.5155, 0.1795], ["H", "2i", 0.4978, 0.9048, 0.9112], ["O", "2i", -0.0009, 0.5101, 0.2978], ["O", "2i", 0.0462, 0.0008, 0.2946], ["O", "2i", 0.1803, 0.0367, 0.0682], ["S", "2i", 0.1637, 0.0648, 0.203], ["Cl", "2i", 0.4015, 0.2915, 0.4519]], "relaxed_in": "r²SCAN+rVV10", "starting_structure": "a measured one from the Crystallography Open Database"}, "ground_state": {"method": "r²SCAN+rVV10", "program": "our DFT code", "energy_above_hull_meV_per_atom": 230, "magnetic_order": "none"}, "notes_on_the_results": {"notes": ["The basins leave out 2% of the cell, where the density is under 0.001 electrons per bohr³."]}, "run_times": {"this_property": ["Our DFT code, r²SCAN+rVV10 single point with Bader charges (68 atoms, 60 k-points): 61 s on 16 vCPUs (Intel Xeon)."]}}